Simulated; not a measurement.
{"material": "amorphous SiO₂/largely crystalline HfO₂ with an oxide layer of 75% Sn and 25% Nb", "family": "dipole layers between amorphous silica and largely crystalline hafnia", "design": {"dopant": "Sn", "codopant": "Nb", "share": 25}, "added_cations_1e14_per_cm2": {"Nb": 1.81, "Sn": 5.44}, "method": "Learned potentials made this structure. NEP89 quenched the two films, and PET-MAD relaxed them, and then, with every mass set to 25 u, melted the middle of the stack at 5000 K, held it at 3200 K for 4.5 ps, cooled it to 1400 K in 9 ps and then to 100 K, and relaxed it. r²SCAN at 500 eV (PAW, Γ point, dipole correction) then relaxed it for up to 12 steps, towards 0.12 eV/Å. Atoms tagged 0 stayed where the potentials put them, and those tagged 2 moved as one body. The undoped stacks' and crystalline oxides' values were calculated beforehand in the DFT code, with the same PAW files. A threshold shift is the vacuum step of a blank, which is the same stack with a layer of HfO₂, less this stack's.", "check_against_measurements": "This method missed its check: for six elements, differences between mean shifts were 0.32 V off, where 0.25 was allowed and predicting no change gives 0.44. That supports a large change's direction, and not its size. The other quantities are unchecked. No measured shift was compared for Nb. No measured shift was compared for Sn.", "limits": "There is no silicon channel, gate metal or fixed charge, and the layer was put at the interface by hand. The potentials have no explicit long-range electrostatics. PET-MAD's energies favour large dipoles more than r²SCAN's do, so it probably exaggerates differences between layers. The slab's free faces can set its gap. The melt's height is fixed by an assumed volume for each oxide, which the added thickness mostly repeats.", "note": "This is one small glass. Its step scatters from glass to glass by 0.6 to 1.2 V, depending on the layer, so only the mean of many is a prediction. A state's shares are as the DFT code divides it among the atoms, and another division would give other shares.", "zero_of_the_shifts": "The blank only adds HfO₂ to HfO₂, which should shift nothing, yet its vacuum step lies 0.26 ± 0.05 V from that of the stack with no layer, for an unknown cause. So the zero of these shifts is unsure by about that much, and those from the blank were mostly more negative than the measured ones. This layer's mean shift is negative from the blank and positive from the stack with no layer, so the calculation doesn't show which way it moves a threshold.", "threshold_shift_of_all_cells_V": {"mean": -0.129, "standard_error": 0.076, "cells": 112, "mean_from_the_stack_with_no_layer": 0.129}, "r2SCAN": {"vacuum_step_hafnia_less_silica_eV": -0.987, "slab_gap_eV": 2.602, "highest_filled_state_shares": {"Si": 0.0, "O": 0.96, "Hf": 0.04, "Sn": 0.0, "Nb": 0.0}, "lowest_empty_state_shares": {"Si": 0.05, "O": 0.57, "Hf": 0.0, "Sn": 0.37, "Nb": 0.0}, "threshold_shift_V": -0.629, "largest_force_left_eV_per_angstrom": 0.088, "dopants": {"Nb": {"effective_coordination_number": 4.48, "oxygen_bond_angstrom": 1.916, "share_of_its_oxygens_on_Si": 0.1, "share_of_its_oxygens_on_Hf": 0.7}, "Sn": {"effective_coordination_number": 4.62, "oxygen_bond_angstrom": 1.987, "share_of_its_oxygens_on_Si": 0.48, "share_of_its_oxygens_on_Hf": 0.35}}, "Si_O_Si_bridges": 40, "oxygens_on_one_Si": 17, "O_O_bonds": 0}, "structure_from_the_learned_potentials": {"cell_angstrom": [10.5, 10.5, 30.0], "elements": "Si O Si O O O O O O Si O O O O Si Si O Si O Si O O O O Si O Si Si O O Si O O Si Si Si O O O Si O Si O O O Si Si Si Si O O O O O O O O O O O Si Si O O Si O O Si O O O O Hf O O O O O O O O O O O Hf Hf Hf O Hf O O O O O Hf Hf O O Hf O Hf O O O Hf O O O O Hf Hf O O Hf O O O O Hf Hf O O Hf Hf O O Hf O O Hf O O O Hf Hf O O O Hf O Hf O Hf O O Sn Sn O O Sn O Nb Sn O O O O Nb Sn O O O Sn O O O O O O", "tags": "1110101011001010111000011000011000001001101011011110011011100010000111001111212221121112122211122121222212112221222121112112111221111221122122221111111111111111111111111", "positions_angstrom": [[6.093, 9.808, 10.921], [10.374, 0.922, 10.363], [1.336, 8.463, 11.048], [9.895, 1.526, 6.416], [6.556, 3.622, 15.462], [2.95, 8.216, 5.693], [5.095, 0.555, 10.999], [3.954, 6.67, 9.118], [8.263, 3.906, 13.483], [10.467, 0.551, 11.946], [7.539, 0.433, 5.647], [5.524, 9.154, 5.618], [1.522, 7.121, 11.963], [8.316, 4.594, 8.059], [7.856, 2.913, 14.801], [4.426, 3.384, 8.941], [1.988, 4.355, 12.233], [7.182, 4.828, 9.172], [1.989, 2.456, 10.515], [0.412, 2.685, 6.958], [1.203, 8.597, 7.605], [1.874, 0.763, 8.583], [1.94, 2.366, 6.542], [7.113, 6.414, 9.622], [7.95, 10.427, 19.086], [10.326, 4.081, 6.394], [7.068, 9.426, 6.089], [8.041, 10.284, 8.688], [0.317, 2.795, 8.587], [5.338, 8.5, 10.281], [1.945, 2.723, 12.097], [9.375, 7.399, 7.639], [2.1, 6.208, 7.188], [9.219, 7.242, 6.021], [4.06, 9.236, 6.348], [2.875, 1.327, 7.393], [5.372, 5.747, 12.093], [3.12, 4.274, 8.613], [8.546, 5.795, 5.696], [9.084, 5.333, 13.223], [4.814, 10.495, 13.324], [1.636, 7.568, 6.415], [5.819, 2.364, 12.831], [5.764, 4.244, 8.588], [7.509, 4.027, 10.557], [4.658, 1.309, 12.425], [8.265, 1.59, 6.524], [4.0, 8.263, 9.342], [1.176, 5.586, 11.486], [4.568, 3.133, 10.53], [7.444, 10.171, 10.147], [0.289, 7.352, 5.489], [3.415, 0.221, 6.349], [10.154, 5.243, 11.981], [2.72, 8.762, 10.198], [9.588, 9.929, 8.352], [8.095, 6.549, 12.813], [3.248, 2.014, 12.721], [3.092, 0.799, 18.405], [7.849, 1.303, 8.103], [10.303, 8.498, 8.402], [2.657, 5.803, 8.662], [1.51, 5.72, 9.868], [7.112, 9.356, 7.721], [8.732, 4.411, 6.515], [4.313, 8.902, 7.899], [8.168, 8.371, 5.487], [0.982, 1.708, 9.532], [7.48, 1.377, 14.516], [0.129, 8.189, 9.966], [4.19, 2.051, 8.039], [7.878, 3.098, 6.022], [2.003, 9.612, 17.181], [0.634, 8.213, 16.817], [4.09, 4.31, 17.048], [0.364, 0.357, 17.057], [0.812, 4.262, 24.512], [0.768, 5.819, 20.847], [4.314, 4.262, 24.512], [0.813, 9.511, 24.512], [9.565, 1.853, 22.503], [5.85, 5.452, 18.816], [2.852, 8.71, 18.755], [7.814, 9.51, 24.512], [10.4, 2.388, 17.216], [4.114, 4.511, 19.345], [6.024, 6.895, 20.329], [4.315, 9.51, 24.512], [4.617, 9.701, 19.183], [6.064, 9.828, 22.692], [6.062, 1.855, 22.503], [9.565, 9.827, 22.692], [4.276, 0.565, 20.789], [5.06, 2.696, 18.615], [9.56, 9.362, 16.477], [2.563, 8.36, 24.083], [4.31, 7.07, 24.45], [2.746, 9.714, 15.413], [9.565, 3.111, 24.085], [4.859, 9.492, 17.087], [4.314, 5.695, 22.982], [7.816, 4.261, 24.513], [7.816, 7.069, 24.453], [4.315, 1.821, 24.459], [9.646, 7.487, 20.363], [2.564, 4.58, 22.694], [4.313, 5.856, 20.886], [8.656, 9.046, 19.644], [9.565, 4.575, 22.69], [6.064, 3.11, 24.086], [9.565, 8.36, 24.083], [7.872, 6.35, 20.835], [0.814, 7.069, 24.456], [4.316, 0.448, 22.987], [2.558, 7.106, 22.499], [4.437, 8.353, 20.678], [0.815, 1.82, 24.458], [9.162, 2.785, 15.792], [0.889, 5.005, 18.983], [2.565, 7.458, 20.391], [2.566, 1.858, 22.504], [8.466, 7.596, 16.579], [9.312, 2.171, 20.452], [2.564, 3.112, 24.087], [8.992, 1.18, 18.689], [0.868, 8.437, 20.574], [2.676, 1.803, 20.363], [6.065, 4.578, 22.694], [6.065, 7.104, 22.5], [6.031, 2.08, 20.369], [7.615, 3.227, 20.415], [0.812, 1.213, 20.77], [2.651, 5.989, 18.934], [7.815, 0.445, 22.985], [0.814, 5.697, 22.983], [7.906, 0.658, 20.848], [8.11, 5.014, 17.088], [7.814, 1.819, 24.454], [0.816, 0.448, 22.986], [2.366, 3.368, 19.074], [7.816, 5.695, 22.983], [9.567, 7.103, 22.501], [6.064, 8.36, 24.082], [2.565, 9.832, 22.695], [0.668, 1.864, 12.673], [6.553, 8.325, 16.856], [6.046, 4.946, 16.812], [7.822, 9.916, 17.423], [6.14, 8.211, 18.844], [5.939, 3.914, 11.723], [5.718, 6.717, 16.101], [3.567, 2.435, 17.165], [4.62, 10.22, 15.231], [9.98, 6.453, 18.615], [4.491, 1.614, 15.845], [8.946, 0.314, 12.322], [6.332, 0.398, 19.122], [9.538, 5.949, 16.597], [7.786, 10.116, 13.733], [10.244, 3.321, 19.066], [9.38, 9.438, 14.601], [6.442, 9.279, 15.007], [6.754, 6.989, 11.477], [1.819, 2.454, 16.545], [9.704, 5.748, 14.681], [0.431, 4.668, 16.998], [0.96, 9.732, 11.985], [6.737, 8.963, 12.208], [4.268, 3.172, 20.881]]}, "structure_after_r2SCAN": {"cell_angstrom": [10.5, 10.5, 30.0], "elements": "Si O Si O O O O O O Si O O O O Si Si O Si O Si O O O O Si O Si Si O O Si O O Si Si Si O O O Si O Si O O O Si Si Si Si O O O O O O O O O O O Si Si O O Si O O Si O O O O Hf O O O O O O O O O O O Hf Hf Hf O Hf O O O O O Hf Hf O O Hf O Hf O O O Hf O O O O Hf Hf O O Hf O O O O Hf Hf O O Hf Hf O O Hf O O Hf O O O Hf Hf O O O Hf O Hf O Hf O O Sn Sn O O Sn O Nb Sn O O O O Nb Sn O O O Sn O O O O O O", "tags": "1110101011001010111000011000011000001001101011011110011011100010000111001111212221121112122211122121222212112221222121112112111221111221122122221111111111111111111111111", "positions_angstrom": [[6.233, 9.667, 11.013], [10.41, 0.926, 10.402], [1.389, 8.413, 11.03], [9.895, 1.526, 6.416], [7.008, 3.469, 15.748], [2.95, 8.216, 5.693], [5.313, 0.451, 11.283], [3.954, 6.67, 9.118], [8.731, 3.657, 13.767], [10.579, 0.516, 11.968], [7.539, 0.433, 5.647], [5.524, 9.154, 5.618], [1.613, 7.081, 11.961], [8.316, 4.594, 8.059], [8.262, 2.71, 15.064], [4.426, 3.384, 8.941], [2.195, 4.285, 12.225], [7.204, 4.768, 9.21], [2.041, 2.418, 10.518], [0.412, 2.685, 6.958], [1.203, 8.597, 7.605], [1.874, 0.763, 8.583], [1.94, 2.366, 6.542], [7.231, 6.326, 9.785], [8.544, 10.207, 19.357], [10.326, 4.081, 6.394], [7.068, 9.426, 6.089], [8.041, 10.284, 8.688], [0.317, 2.795, 8.587], [5.371, 8.506, 10.287], [2.111, 2.64, 12.105], [9.375, 7.399, 7.639], [2.1, 6.208, 7.188], [9.219, 7.242, 6.021], [4.06, 9.236, 6.348], [2.875, 1.327, 7.393], [5.527, 5.654, 12.204], [3.12, 4.274, 8.613], [8.546, 5.795, 5.696], [9.383, 5.138, 13.485], [5.068, 10.46, 13.654], [1.636, 7.568, 6.415], [5.914, 2.392, 13.0], [5.764, 4.244, 8.588], [7.505, 3.882, 10.555], [4.853, 1.202, 12.683], [8.265, 1.59, 6.524], [4.055, 8.261, 9.356], [1.316, 5.518, 11.535], [4.564, 3.082, 10.519], [7.525, 10.108, 10.171], [0.289, 7.352, 5.489], [3.415, 0.221, 6.349], [10.348, 5.142, 12.15], [2.751, 8.748, 10.181], [9.588, 9.929, 8.352], [8.267, 6.275, 13.102], [3.389, 1.876, 12.733], [3.633, 0.591, 18.716], [7.849, 1.303, 8.103], [10.303, 8.498, 8.402], [2.657, 5.803, 8.662], [1.538, 5.678, 9.897], [7.112, 9.356, 7.721], [8.732, 4.411, 6.515], [4.313, 8.902, 7.899], [8.168, 8.371, 5.487], [0.997, 1.713, 9.541], [7.726, 1.235, 14.678], [0.156, 8.166, 9.962], [4.19, 2.051, 8.039], [7.878, 3.098, 6.022], [2.465, 9.403, 17.523], [1.137, 8.014, 17.02], [4.602, 4.132, 17.394], [0.821, 0.134, 17.284], [1.407, 4.067, 24.812], [1.31, 5.579, 21.115], [4.909, 4.067, 24.812], [1.408, 9.316, 24.812], [10.16, 1.658, 22.802], [6.416, 5.24, 19.127], [3.434, 8.494, 19.019], [8.408, 9.315, 24.811], [10.834, 2.152, 17.501], [4.683, 4.308, 19.685], [6.612, 6.709, 20.616], [4.91, 9.315, 24.812], [5.191, 9.508, 19.464], [6.659, 9.633, 22.992], [6.657, 1.66, 22.803], [10.16, 9.632, 22.991], [4.873, 0.362, 21.08], [5.614, 2.481, 18.927], [10.077, 9.15, 16.59], [3.158, 8.165, 24.383], [4.905, 6.875, 24.75], [3.274, 9.512, 15.8], [10.16, 2.916, 24.385], [5.503, 9.379, 17.373], [4.909, 5.5, 23.282], [8.411, 4.066, 24.813], [8.411, 6.874, 24.752], [4.91, 1.626, 24.759], [10.226, 7.257, 20.645], [3.158, 4.385, 22.994], [4.901, 5.675, 21.189], [9.238, 8.826, 19.921], [10.16, 4.38, 22.99], [6.659, 2.915, 24.386], [10.16, 8.165, 24.383], [8.458, 6.159, 21.121], [1.409, 6.874, 24.756], [4.91, 0.253, 23.286], [3.153, 6.911, 22.798], [5.023, 8.163, 20.956], [1.41, 1.625, 24.758], [9.547, 2.459, 16.069], [1.442, 4.803, 19.236], [3.161, 7.25, 20.679], [3.161, 1.663, 22.804], [8.985, 7.405, 16.78], [9.906, 1.961, 20.759], [3.159, 2.917, 24.387], [9.559, 0.991, 18.974], [1.454, 8.205, 20.839], [3.266, 1.599, 20.675], [6.66, 4.383, 22.994], [6.66, 6.908, 22.8], [6.627, 1.868, 20.667], [8.212, 3.016, 20.726], [1.408, 1.001, 21.076], [3.212, 5.775, 19.243], [8.41, 0.25, 23.285], [1.408, 5.502, 23.282], [8.517, 0.449, 21.137], [8.622, 4.808, 17.374], [8.409, 1.624, 24.754], [1.41, 0.253, 23.286], [2.941, 3.168, 19.407], [8.411, 5.5, 23.283], [10.162, 6.908, 22.8], [6.659, 8.166, 24.382], [3.16, 9.637, 22.995], [0.822, 1.798, 12.701], [7.103, 8.145, 17.111], [6.551, 4.766, 17.125], [8.427, 9.713, 17.672], [6.707, 8.004, 19.106], [5.923, 3.806, 11.714], [6.231, 6.536, 16.414], [4.056, 2.263, 17.512], [5.115, 10.09, 15.552], [10.536, 6.25, 18.863], [4.973, 1.468, 16.169], [9.073, 0.238, 12.404], [6.934, 0.179, 19.421], [10.045, 5.738, 16.856], [8.124, 9.98, 13.916], [10.833, 3.095, 19.354], [9.774, 9.329, 14.711], [6.86, 9.066, 15.176], [7.028, 6.796, 11.7], [2.296, 2.234, 16.93], [10.074, 5.579, 14.907], [0.902, 4.437, 17.243], [1.036, 9.681, 11.975], [6.935, 8.774, 12.25], [4.869, 2.972, 21.208]]}, "run_times": ["melt and quench of 2 cells with the learned potential PET-MAD, 64 runs (169 atoms): 3,264 to 5,570 s each on 4 vCPUs (AMD EPYC, Intel Xeon).", "r²SCAN relaxation, 126 runs (169 atoms): 157 to 1,310 s each on 16 vCPUs (AMD EPYC, Intel Xeon).", "HSE06 single point, 3 runs (169 atoms): 434 to 859 s each on 16 vCPUs (AMD EPYC, Intel Xeon)."]}